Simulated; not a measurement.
{"formula": "CaP7", "space_group": "P2_1/c", "property": "Seebeck coefficient against doping and temperature", "of": {"carriers": "electrons"}, "method": {"name": "Boltzmann equation at a constant relaxation time, on r²SCAN's bands with spin–orbit coupling", "program": "The DFT code and BoltzTraP2 26.3.1", "known_error": "In our only tests with gaps over 1 eV in r²SCAN, on three oxides and TiCoSb, whose gaps reach 2.2 eV, it fell short of all 14 measured coefficients, typically by a third. Our checks add no k-points between the lines that a note describes, so a value can occasionally be off by several times what they show, above all where many bands cross near an edge, as in a supercell."}, "notes": ["Each mass is that of one parabolic band with as many electrons and the same conductivity or Seebeck coefficient. Those are of the electrons alone, and count the undoped crystal's own among them.", "The values without an axis are for grains of all orientations side by side. In so low a symmetry the axes are the conductivity's principal ones, which are found anew at each doping and temperature.", "While one sign of carrier conducts, the coefficient depends on how the relaxation time changes with energy, and not on its length. The second set of values has scattering in proportion to the density of states, which in doped crystals missed measurements by more, nearly always falling short, and sometimes had the wrong sign.", "The highest power factor is sought among the dopings of 10¹⁷ to 10²¹ per cm³ that give the coefficient the carriers' own sign, and leave the Fermi level within 0.5 eV of the gap.", "Doping only moves the Fermi level in the static crystal's bands, which is crude at 10²¹ per cm³. Phonon drag and polarons are left out, and whether the crystal can be so doped or so heated isn't calculated.", "The remaining notes are on the crystal's structure and ground state.", "The gap in r²SCAN is typically 20 to 30% too narrow, by our tests."], "caution": "Some of these results are doubtful; see the notes after them.", "structure": {"cell": {"a": 10.416, "b": 5.698, "c": 13.187, "beta": 122.76}, "sites": [["Ca", "4e", 0.2411, 0.1054, 0.2769], ["P", "4e", 0.0002, 0.5395, 0.9173], ["P", "4e", 0.0437, 0.2014, 0.8636], ["P", "4e", 0.2153, 0.0514, 0.0404], ["P", "4e", 0.223, 0.702, 0.9715], ["P", "4e", 0.3613, 0.5886, 0.2754], ["P", "4e", 0.4193, 0.5608, 0.1388], ["P", "4e", 0.4252, 0.2146, 0.0666]], "relaxed_in": "r²SCAN", "starting_structure": "a guess, made by putting other elements into another crystal's structure, and relaxing or resizing it with learned potentials"}, "values": {"net_doping_per_cm3": [1e+18, 1e+19, 1e+20, 1e+21], "seebeck_coefficient_microvolt_per_K": {"300 K": [-504, -309, -138, -47], "600 K": [-613, -416, -228, -88], "900 K": [-652, -480, -287, -121]}, "seebeck_coefficient_with_scattering_by_density_of_states_microvolt_per_K": {"300 K": [-444, -249, -80, 8], "600 K": [-536, -338, -150, -18], "900 K": [-583, -399, -206, -50]}, "seebeck_coefficient_by_axis_microvolt_per_K": {"best conducting": {"300 K": [-509, -314, -142, -43], "600 K": [-615, -418, -229, -82], "900 K": [-658, -477, -284, -113]}, "second": {"300 K": [-502, -307, -136, -49], "600 K": [-612, -414, -227, -85], "900 K": [-644, -476, -283, -113]}, "third": {"300 K": [-499, -304, -132, -53], "600 K": [-613, -416, -230, -105], "900 K": [-653, -495, -304, -149]}}, "conductivity_over_relaxation_time_1e18_per_ohm_m_s": {"300 K": [0.039, 0.39, 3.6, 21], "600 K": [0.03, 0.3, 2.8, 19], "900 K": [0.024, 0.23, 2.2, 16]}, "conductivity_over_relaxation_time_by_axis_1e18_per_ohm_m_s": {"best conducting": {"300 K": [0.048, 0.48, 4.5, 27], "600 K": [0.038, 0.38, 3.6, 24], "900 K": [0.03, 0.29, 2.8, 20]}, "second": {"300 K": [0.045, 0.45, 4.1, 24], "600 K": [0.035, 0.34, 3.2, 21], "900 K": [0.027, 0.26, 2.5, 18]}, "third": {"300 K": [0.024, 0.24, 2.1, 12], "600 K": [0.018, 0.18, 1.7, 11], "900 K": [0.015, 0.14, 1.4, 11]}}, "undoped_seebeck_coefficient_microvolt_per_K": {"600 K": -240, "900 K": -137}, "undoped_seebeck_coefficient_with_scattering_by_density_of_states_microvolt_per_K": {"600 K": -565, "900 K": -320}, "undoped_seebeck_coefficient_by_axis_microvolt_per_K": {"best conducting": {"600 K": -148, "900 K": null}, "second": {"600 K": -282, "900 K": -107}, "third": {"600 K": -342, "900 K": -291}}, "undoped_conductivity_over_relaxation_time_1e18_per_ohm_m_s": {"600 K": 7.4e-05, "900 K": 0.0059}, "undoped_conductivity_over_relaxation_time_by_axis_1e18_per_ohm_m_s": {"best conducting": {"600 K": 8.9e-05, "900 K": 0.007}, "second": {"600 K": 8.3e-05, "900 K": 0.0068}, "third": {"600 K": 4.8e-05, "900 K": 0.0038}}, "undoped_carriers_of_each_sign_per_cm3": {"600 K": 1500000000000000.0, "900 K": 1.5e+17}, "fermi_level_above_the_conduction_band_bottom_eV": {"300 K": [-0.09, -0.02, 0.06, 0.22], "600 K": [-0.24, -0.12, 0.01, 0.2], "900 K": [-0.42, -0.25, -0.06, 0.17]}, "conductivity_mass_in_electron_masses": {"300 K": [0.72, 0.73, 0.79, 1.3], "600 K": [0.93, 0.93, 0.99, 1.5], "900 K": [1.2, 1.2, 1.3, 1.7]}, "seebeck_mass_in_electron_masses": {"300 K": [1.1, 1.1, 1.2, 1.6], "600 K": [1.3, 1.3, 1.3, 1.5], "900 K": [1.4, 1.4, 1.4, 1.5]}, "highest_power_factor_over_relaxation_time_1e10_W_per_m_K2_s": {"300 K": 6.8, "600 K": 18, "900 K": 26}, "doping_at_that_power_factor_per_cm3": {"300 K": 1e+20, "600 K": 3e+20, "900 K": 5e+20}, "seebeck_coefficient_at_that_power_factor_microvolt_per_K": {"300 K": -129, "600 K": -147, "900 K": -166}, "gap_of_these_bands_eV": 1.19}, "ground_state": {"method": "r²SCAN", "program": "dft", "energy_above_hull_meV_per_atom": 0, "magnetic_order": "none"}, "notes_on_the_results": {"notes": ["The undoped crystal's own electrons and holes change the coefficient by 10 μV/K or more up to 10¹⁸ per cm³ at 900 K, and the second set's often at heavier doping and lower temperature too. Those values hang on the gap, and on giving electrons and holes the same relaxation time. r²SCAN usually makes a gap too narrow. HSE06 gives these bands a gap of 1.62 eV.", "The bands have a gap of 1.19 eV, against a gap of 1.19 eV without spin–orbit coupling.", "Within 0.3 eV of their bottom, the conduction bands have minima at a point near k = (0.5, 0.35, 0) (2 valleys) and at a point near k = (0.08, 0, 0.03) (2 valleys, 0.24 eV higher). Here k is in the reciprocal axes of the conventional cell. Valleys with a barrier of under 15 meV between them count as one. Where two bands cross, the interpolation can make the crossing look like a valley.", "The sums count the calculated bands' states within 1.2 eV of the band edges, with BoltzTraP2's limit on the Fermi function's argument (fd._FD_XMAX) set to 60. For the second set, our script finds the mean squared velocity at each energy in bins of 0.005 meV, on up to eight randomly shifted k-meshes.", "BoltzTraP2 interpolated the bands from 2,073 k-points that symmetry leaves distinct, and misses further points near the edges by about 1 meV. The crystal's lattice planes lie up to 11.1 Å apart, so each k-point near a band edge was put on a line of 16 across the zone, at right angles to those planes. As a check, the sums were repeated with lines of half as many, and with a Fourier series that is smoother from one line to the next, each time with other random shifts. That changes the given tables of Seebeck coefficients and conductivities by 5% or less, with a coefficient's size taken as at least 86 μV/K and at most 500. Any that it changes by over 5%, or doesn't give, is null, as is an axis's coefficient wherever its conductivity is. So is any mass or power factor that rests on one, or itself changes by over 10%, or whose best doping isn't settled.", "The undoped values hang on the gap, and the coefficient above all on the assumption that electrons and holes have the same relaxation time. At 600 K they hold only for a perfect crystal, since a real one's defects can outnumber so few carriers. At 300 K so few carriers cross the gap that they aren't given."]}, "run_times": {"this_property": ["r²SCAN+SOC single point with band energies, 3 runs (32 atoms, 18 k-points): from 44 s (bands at 21 k-points) to 4.2 min (bands at 132 k-points) on 16 vCPUs (Intel Xeon), summing to 8.4 min.", "r²SCAN+SOC single point with band energies, 9 runs (32 atoms, 18 k-points, bands at 202 k-points): 3.3 to 12 min each on 16 vCPUs (Intel Xeon), summing to 60 min.", "BoltzTraP2, band interpolation and Boltzmann transport, 3 runs (32 atoms, 20 bands): from 28 s (1,045 irreducible k-points) to 60 s (2,073 irreducible k-points) on 4 vCPUs (AMD EPYC), summing to 2.2 min.", "BoltzTraP2, band interpolation and search for valleys (32 atoms, 20 bands, 261 irreducible k-points): 2 s on 4 vCPUs (AMD EPYC).", "Together these used 18 vCPU-hours."]}}